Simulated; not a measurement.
{"formula": "Tl2SnBr6", "space_group": "I4/m", "property": "relaxed structure and formation energy", "method": {"name": "r²SCAN+rVV10", "program": "our DFT code"}, "notes": ["A learned potential took the relaxation's first steps, and DFT finished it. No distortion of lower symmetry was looked for, except any that an order of spins or orbitals brings, so the crystal may be unstable against one.", "The values with spin–orbit coupling rest on a further run, with no atom moved. All the others leave it out. In our tests on six compounds, our DFT code and VASP differed by 0.01 eV per atom on average in the coupling's effect on the formation energy.", "The hull is built from a list of measured and predicted phases of these elements, in the same method. Most of those were relaxed by a learned potential and then loosely by DFT, which in a few left the potential's cell as it was.", "Without spin–orbit coupling, which lowers free atoms of Tl, Pb, Bi and Po, the cohesive energy is too high.", "A label such as Br1 counts that element's sites, in the structure's order.", "The formation energy is relative to hcp Tl, grey Sn and solid Br₂.", "Without spin–orbit coupling, the gap in r²SCAN+rVV10 of a halide of Tl or Pb is typically about 10% too narrow."], "structure": {"cell": {"a": 7.205, "c": 10.85}, "sites": [["Tl", "4d", 0, 0.5, 0.25], ["Sn", "2a", 0, 0, 0], ["Br", "4e", 0, 0, 0.2425], ["Br", "8h", 0.2084, 0.2958, 0]], "relaxed_in": "r²SCAN+rVV10", "before_relaxation": {"source": "a calculated one, made by putting other elements into a structure from the Materials Project or the Crystallography Open Database and relaxing it with the learned potential PET-OMat", "space_group": "I4/m", "cell": {"a": 7.615, "c": 10.961}, "sites": [["Tl", "4d", 0, 0.5, 0.25], ["Sn", "2a", 0, 0, 0], ["Br", "4e", 0, 0, 0.2413], ["Br", "8h", 0.191, 0.2918, 0]]}}, "values": {"formation_energy_eV_per_atom": -0.895, "energy_above_hull_meV_per_atom": 0, "cohesive_energy_eV_per_atom": 2.79, "band_gap_eV": 1.67, "gap_is_direct": false, "least_direct_gap_eV": 1.88, "density_g_per_cm3": 5.94, "volume_Å3_per_atom": 31.29, "magnetic_order": "none", "formation_energy_with_spin_orbit_eV_per_atom": -0.851, "band_gap_with_spin_orbit_eV": 1.65, "least_direct_gap_with_spin_orbit_eV": 1.78, "dimensions_of_bonding": 3, "is_polar": false, "nearest_neighbours_Å": {"Sn–Br": 2.61, "Tl–Br": 3.43}, "neighbours": {"Tl": "12 Br (4 at 3.43, 4 at 3.60 and 4 at 4.04 Å)", "Sn": "6 Br (4 at 2.61 and 2 at 2.63 Å) [SnBr₆ octahedron]", "Br1": "1 Sn at 2.63 Å and 4 Tl at 3.60 Å", "Br2": "1 Sn at 2.61 Å and 4 Tl (2 at 3.43 and 2 at 4.04 Å)"}, "lowest_mixture_of_other_formulas": [{"formula": "SnBr4", "space_group": "P2_1/c", "share_of_atoms": 0.556, "formation_energy_eV_per_atom": -0.744, "structure_is_from": "the Materials Project"}, {"formula": "TlBr", "space_group": "Pm-3m", "share_of_atoms": 0.444, "formation_energy_eV_per_atom": -0.954, "structure_is_from": "the Materials Project"}], "energy_above_that_mixture_meV_per_atom": -58}, "notes_on_the_results": {"notes": ["Through its 12 Br, Tl shares faces with 6 Tl and 4 Sn, and corners with 12 Tl. Through its 6 Br, Sn shares faces with 8 Tl.", "Another structure of this formula, one from Alexandria in space group P2_1/c, lies 1 meV per atom below the crystal, which counts as a tie, and has nearly the same volume.", "No moments survive from a start with parallel spins.", "The band gap is indirect, from a point near k = (0, 0, 0.5) to Γ. At their nearest, the two edges' k-points lie 0.29 Å⁻¹ apart. The least direct gap lies at Γ. Here k is in the reciprocal axes of the conventional cell."], "on_the_method": {"known_error": "On compounds with a large volume per atom in our tests, it missed measured formation enthalpies by 0.06 eV per atom and volumes by 1.7% on average. Its competing phases and elements may have used any of our builds. Put on one zero, their energies agreed within 0.13 meV per atom in nine of ten, but about one magnetic run in fifty ended in another state."}}, "run_times": {"relaxation_and_ground_state": ["The learned potential PET-MAD, first guess at the structure, which DFT may not use (9 atoms): 12 s on 4 vCPUs (Intel Xeon).", "Our DFT code, r²SCAN+rVV10 single point, 2 runs (9 atoms, 3×3×3 k-mesh): 8 s and 14 s (spin-polarised) on 4 vCPUs (Intel Xeon).", "Our DFT code, r²SCAN+rVV10 relaxation (9 atoms, 3×3×3 k-mesh, 6 steps): 16 s on 4 vCPUs (Intel Xeon).", "Our DFT code, r²SCAN+rVV10 relaxation (9 atoms, 5×5×5 k-mesh, 2 steps): 7 s on 16 vCPUs (Intel Xeon).", "Our DFT code, r²SCAN+rVV10 single point with band energies (9 atoms, 4×4×4 k-mesh, bands at 54 k-points): 7 s on 16 vCPUs (AMD EPYC).", "Our DFT code, r²SCAN+rVV10 single point with band energies (9 atoms, 4×4×4 k-mesh, bands at 8 k-points): 13 s on 4 vCPUs (Intel Xeon).", "Our DFT code, r²SCAN+rVV10+SOC single point with band energies (9 atoms, 3×3×3 k-mesh, bands at 9 k-points): 7 s on 16 vCPUs (Intel Xeon).", "Together these used 9.8 vCPU-minutes."]}}